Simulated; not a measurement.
{"formula": "BaZrO3", "space_group": "I4/mcm", "property": "shifts of the vibrations at Γ with pressure", "method": {"name": "harmonic modes at Γ, from force constants by perturbation theory in r²SCAN, in cells with 2% less and more volume, with the shape and atoms relaxed", "program": "Our DFT code, with our own scripts for the modes and their slopes", "known_error": "In our tests on 14 insulators without moments, half of 62 measured slopes, all under 10 cm⁻¹ per GPa, were met within 0.4, and nine in ten within 1.1."}, "notes": ["A Grüneisen parameter is −d ln ν/d ln V, and a slope is that times the frequency over the bulk modulus, both at zero pressure and 0 K.", "Under 50 cm⁻¹ neither a Grüneisen parameter nor a slope counts as a value, since a small error in the forces can change them much.", "In our tests, two codes' Grüneisen parameters differed by up to 0.15 for lines above 170 cm⁻¹, and mostly by up to 0.4 for those from 90 to 150, and none under 90 was compared. For a line near 90 cm⁻¹ that pressure softens fast, they were −5.9 and −4.4.", "Polar modes are taken at their transverse frequencies.", "The remaining notes are on the crystal's structure and ground state.", "The gap in r²SCAN is typically 20 to 30% too narrow, by our tests."], "caution": "Some of these results are doubtful; see the notes after them.", "values": {"highest_mode_slope_cm-1_per_GPa": 6.8, "highest_mode_gruneisen_parameter": 1.35, "least_gruneisen_parameter_of_modes_from_50_cm-1": null, "modes": [{"frequency_cm-1": 7, "symmetry": "Eg", "allowed_in": "Raman", "gruneisen_parameter": null, "slope_cm-1_per_GPa": null, "kinetic_energy_and_motion": "O 100%"}, {"frequency_cm-1": 33, "symmetry": "A1g", "allowed_in": "Raman", "gruneisen_parameter": null, "slope_cm-1_per_GPa": null, "kinetic_energy_and_motion": "O 100%"}, {"frequency_cm-1": 101, "symmetry": "Eg", "allowed_in": "Raman", "gruneisen_parameter": 3.1, "slope_cm-1_per_GPa": 2.0, "kinetic_energy_and_motion": "Ba 99%"}, {"frequency_cm-1": 101, "symmetry": "B2g", "allowed_in": "Raman", "gruneisen_parameter": 3.5, "slope_cm-1_per_GPa": 2.2, "kinetic_energy_and_motion": "Ba 99%"}, {"frequency_cm-1": 105, "symmetry": "Eu", "allowed_in": "infrared", "gruneisen_parameter": 5.1, "slope_cm-1_per_GPa": 3.4, "kinetic_energy_and_motion": "Ba 45%, O 43%"}, {"frequency_cm-1": 106, "symmetry": "A2u", "allowed_in": "infrared", "gruneisen_parameter": 5.8, "slope_cm-1_per_GPa": 3.9, "kinetic_energy_and_motion": "Ba 45%, O 43%"}, {"frequency_cm-1": 198, "symmetry": "Eu", "allowed_in": "infrared", "gruneisen_parameter": 1.59, "slope_cm-1_per_GPa": 2.0, "kinetic_energy_and_motion": "Zr 52%, O 43%"}, {"frequency_cm-1": 198, "symmetry": "A2u", "allowed_in": "infrared", "gruneisen_parameter": 1.68, "slope_cm-1_per_GPa": 2.1, "kinetic_energy_and_motion": "Zr 53%, O 41%"}, {"frequency_cm-1": 200, "symmetry": "Eu", "allowed_in": "infrared", "gruneisen_parameter": 0.03, "slope_cm-1_per_GPa": 0.0, "kinetic_energy_and_motion": "O 98%"}, {"frequency_cm-1": 201, "symmetry": "B1u", "allowed_in": "neither Raman nor infrared", "gruneisen_parameter": null, "slope_cm-1_per_GPa": null, "kinetic_energy_and_motion": "O 100%"}, {"frequency_cm-1": 303, "symmetry": "A1u", "allowed_in": "neither Raman nor infrared", "gruneisen_parameter": 1.1, "slope_cm-1_per_GPa": 2.1, "kinetic_energy_and_motion": "Zr 100%"}, {"frequency_cm-1": 303, "symmetry": "Eu", "allowed_in": "infrared", "gruneisen_parameter": 1.15, "slope_cm-1_per_GPa": 2.2, "kinetic_energy_and_motion": "Zr 100%"}, {"frequency_cm-1": 367, "symmetry": "Eg", "allowed_in": "Raman", "gruneisen_parameter": 0.34, "slope_cm-1_per_GPa": 0.8, "kinetic_energy_and_motion": "O 99%"}, {"frequency_cm-1": 368, "symmetry": "B2g", "allowed_in": "Raman", "gruneisen_parameter": 0.4, "slope_cm-1_per_GPa": 0.9, "kinetic_energy_and_motion": "O 99%"}, {"frequency_cm-1": 494, "symmetry": "Eu", "allowed_in": "infrared", "gruneisen_parameter": 2.24, "slope_cm-1_per_GPa": 6.9, "kinetic_energy_and_motion": "O 99%; stretches Zr–O"}, {"frequency_cm-1": 494, "symmetry": "A2u", "allowed_in": "infrared", "gruneisen_parameter": 2.27, "slope_cm-1_per_GPa": 7.0, "kinetic_energy_and_motion": "O 99%; stretches Zr–O"}, {"frequency_cm-1": 532, "symmetry": "A2g", "allowed_in": "neither Raman nor infrared", "gruneisen_parameter": 2.53, "slope_cm-1_per_GPa": 8.4, "kinetic_energy_and_motion": "O 100%; stretches Zr–O"}, {"frequency_cm-1": 532, "symmetry": "B1g", "allowed_in": "Raman", "gruneisen_parameter": 2.57, "slope_cm-1_per_GPa": 8.6, "kinetic_energy_and_motion": "O 100%; stretches Zr–O"}, {"frequency_cm-1": 799, "symmetry": "A2g", "allowed_in": "neither Raman nor infrared", "gruneisen_parameter": 1.35, "slope_cm-1_per_GPa": 6.8, "kinetic_energy_and_motion": "O 100%; stretches Zr–O"}], "bulk_modulus_GPa": 160, "percent_change_of_axes_for_1_percent_of_volume": {"a": 0.35, "c": 0.3}}, "structure": {"cell": {"a": 5.946, "c": 8.412}, "sites": [["Ba", "4b", 0, 0.5, 0.25], ["Zr", "4c", 0, 0, 0], ["O", "4a", 0, 0, 0.25], ["O", "8h", 0.2429, 0.7429, 0]], "relaxed_in": "r²SCAN", "starting_structure": "a calculated one from the Materials Project"}, "measured": ["The measured highest infrared-active phonon that isn't an LO mode is 516 cm⁻¹, at room temperature, by infrared reflectivity, on a single crystal, for the crystal whose published structure has space group Pm-3m (Gim et al., arXiv:2206.14042, 2022).", "A measured frequency includes anharmonicity, which a harmonic one leaves out, and a mode that the measurement doesn't see can lie higher."], "ground_state": {"method": "r²SCAN", "program": "our DFT code", "energy_above_hull_meV_per_atom": 0, "magnetic_order": "none"}, "repeats": [{"of": "the vibrations' shifts with pressure", "report": ["Where the record gives no value, any figure that this repeat has for it isn't a value either.", "The three cells' force constants were calculated again, by displacements in VASP with r²SCAN, which gives a Grüneisen parameter of 0.41 at 201 cm⁻¹, 2.56 at 532 cm⁻¹ and 1.35 at 800 cm⁻¹. At 201 cm⁻¹ the shift is too uneven on the two sides to count as a value, so no least Grüneisen parameter counts either. The lowest mode lies at 22i cm⁻¹, which is within the noise that a first run is allowed too. The strained cells and the bulk modulus are the first calculation's, and weren't repeated."]}], "notes_on_the_results": {"notes": ["The lines at 7, 33 and 201 cm⁻¹ move too unevenly on the two sides to have a single slope. Squeezing and stretching give Grüneisen parameters of −5.85 and −452.89 at 7 cm⁻¹; 72.85 and −2.42 at 33 cm⁻¹; 1.00 and −0.24 at 201 cm⁻¹. Any other figure for such a line is the mean of the two sides', and counts as no value.", "The lowest frequency is too near zero to tell whether the crystal would distort, since for such a vibration a real one under 20 cm⁻¹ can't be told from an imaginary one.", "In its harmonic spectrum, by frozen waves, a mode at Γ or on the zone's boundary is too soft, beside the calculation's noise, to be sure of its frequency or that it's real."]}, "run_times": {"this_property": ["Our DFT code, r²SCAN relaxation in a fixed cell, 5 runs (10 atoms, 245 k-points, 1 step): 5 to 15 s each on 4 vCPUs (AMD EPYC), summing to 58 s.", "Our DFT code, r²SCAN relaxation in a fixed cell, 2 runs (10 atoms, 245 k-points): 15 s (1 step) and 51 s (5 steps) on 16 vCPUs (AMD EPYC).", "Our DFT code, r²SCAN DFPT Γ-point phonons with their ground state, 3 runs (10 atoms, 75 k-points): 12 to 19 s each on 16 vCPUs (AMD EPYC), summing to 50 s.", "Together these used 35 vCPU-minutes."]}}